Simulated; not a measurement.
{"formula": "MgSb4Se7", "space_group": "P-3m1", "property": "refractive index and optical absorption", "method": {"name": "r²SCAN+rVV10 by independent particles, moved to HSE06's gap, without excitons, local fields, phonons or spin–orbit coupling", "program": "dft", "known_error": "In our tests on 54 crystals with direct gaps over 1.2 eV, it missed the refractive index measured below the gap by 3% on average, while Abbe numbers were about a quarter too high, and absorption near the edge was often only half the measured."}, "notes": ["Local fields would lower the index and the absorption most for light polarised perpendicular to its layers. In our tests on four layered semiconductors, that index less the one within the layers was 0.2 to 0.6 too high, so a large birefringence may be half the real one, and a small one many times too small or of the wrong sign. If p, d or f levels of Sb form a band edge, spin–orbit coupling mixes them, which can brighten a weak or forbidden transition, though not one that parity forbids, and can shrink the spread between polarisations.", "The remaining notes are on the crystal's structure and ground state.", "The ground state's two gaps alone don't show whether spin–orbit coupling has inverted the bands.", "With spin–orbit coupling a gap in r²SCAN+rVV10 is usually too narrow, unless the bands are inverted, so it needn't be nearer the real one than the gap without."], "caution": "Some of these results are doubtful; see the notes after them.", "structure": {"cell": {"a": 4.014, "c": 22.514}, "sites": [["Mg", "1a", 0, 0, 0], ["Sb", "2d", "1/3", "2/3", 0.1525], ["Sb", "2d", "1/3", "2/3", 0.4164], ["Se", "1b", 0, 0, 0.5], ["Se", "2c", 0, 0, 0.2203], ["Se", "2d", "1/3", "2/3", 0.6525], ["Se", "2d", "1/3", "2/3", 0.9341]], "relaxed_in": "r²SCAN+rVV10", "starting_structure": "a calculated one from the Alexandria database"}, "values": {"refractive_index_at_long_wavelengths": 4.29, "electronic_permittivity": 18.4, "refractive_index_at_589_nm": 5.27, "refractive_index_at_589_nm_by_polarisation": {"across c": 5.62, "along c": 4.57}, "birefringence_at_long_wavelengths": 0.259, "birefringence_at_589_nm": 1.05, "abbe_number": null, "onset_of_direct_absorption_at_1_per_μm_eV": 0.93, "onset_above_band_gap_eV": 0.42, "onset_of_direct_absorption_at_10_per_μm_eV": 1.41, "direct_absorption_at_589_nm_per_μm": 34, "efficiency_of_an_ideal_solar_cell_0.5_μm_thick_by_direct_absorption_percent": 12.3}, "ground_state": {"method": "r²SCAN+rVV10", "program": "dft", "energy_above_hull_meV_per_atom": 24, "magnetic_order": "none"}, "notes_on_the_results": {"notes": ["Every transition is moved up by 0.16 eV, which makes the least direct gap 0.51 eV, as in HSE06. That is also its band gap.", "The transition across r²SCAN+rVV10's least direct gap, at Γ, is weak: its Kane energy 2|p|²/m is 0.47 eV, as a mean over polarisations (0.00 across c and 1.4 along c). The first transition at that point whose mean Kane energy is 1 eV or more lies 0.76 eV higher.", "Direct absorption that is under 1 per μm, but can still matter in a thick piece, begins at the least direct gap of 0.51 eV.", "Some polarisation reaches 1 per μm at 0.69 eV, and at 0.95 eV all of them do, a spread of 0.25 eV. By axis, it is first reached at 0.95 eV across c and 0.69 eV along c.", "Up to 8 eV, the mean ε₂, smoothed, has peaks of 29 at 2.9 eV and 4.5 at 6.1 eV.", "Light of 589 nm lies above the direct gap, so the index there is the real part of a complex one, which we haven't tested and which can change fast with the wavelength. The mean index doesn't rise from 656 nm to 486, where it is 5.23 and 4.42, so it has no Abbe number.", "Sunlight (AM1.5G) offers 66.6 mA/cm² above the band gap of 0.51 eV, of which a film 500 nm thick on a mirror, with no reflection at its front, absorbs 55.0. With only the radiative loss of a perfect absorber with that gap, a film's efficiency would be 12.3%.", "Spin–orbit coupling, which is left out, narrows the least direct gap by 0.14 eV, and may move the onsets by as much.", "The onsets share the error of HSE06's gap. In our tests on 27 semiconductors to which it gave under 1 eV, HSE06 missed the measured gap by 0.2 eV on average.", "The remaining notes are on the crystal's structure and ground state.", "In r²SCAN+rVV10, a gap as narrow as this crystal's is often half the real one, or less."]}, "run_times": {"this_property": ["HSE06 single point with band energies (12 atoms, 98 k-points, bands at 2 k-points): 2.3 min on 16 vCPUs (AMD EPYC).", "r²SCAN+rVV10 single point with independent-particle optics, 2 runs (12 atoms, 144 k-points): 26 s (1 k-point for the optics, 16 empty bands) and 4.9 min (57 empty bands) on 4 vCPUs (AMD EPYC).", "Together these used 58 vCPU-minutes."]}}